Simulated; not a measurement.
{"formula": "V3O4F2", "space_group": "Pmn2_1", "property": "relaxed structure and formation energy", "method": {"name": "r²SCAN+U (U = 1 eV on V)", "program": "dft", "known_error": "On oxides and halides with a U in our tests, it missed measured formation enthalpies by 0.03 eV per atom and volumes by 1% on average. Its competing phases and elements may have used any of our builds. Put on one zero, their energies agreed within 0.13 meV per atom in nine of ten, but about one magnetic run in fifty ended in another state."}, "notes": ["A learned potential took the relaxation's first steps, and DFT finished it. No distortion of lower symmetry was looked for, except any that an order of spins or orbitals brings, so the crystal may be unstable against one.", "The hull is built from a list of measured and predicted phases of these elements, in the same method. Most of those were relaxed by a learned potential and then loosely by DFT, which in a few left the potential's cell as it was.", "The energies of the metals with a U, and of O₂, F₂ and Cl₂, each have a shift that is fitted to measured formation enthalpies.", "In our tests on fluorides of Cr and Co, the method favoured the metal's higher valence by about 0.2 eV per metal atom, which bears on the energy above the hull.", "A label such as V1 counts that element's sites, in the structure's order.", "The formation energy is relative to V's fitted energy, O₂'s fitted energy and F₂'s fitted energy.", "In our tests on oxides, the gap in r²SCAN with a U missed measured ones by 0.5 eV on average, and was about as often too wide as too narrow.", "r²SCAN+U can choose the wrong magnetic order, or give one to a crystal that really has none."], "caution": "Some of these results are doubtful; see the notes after them.", "values": {"formation_energy_eV_per_atom": -2.713, "energy_above_hull_meV_per_atom": 16, "band_gap_eV": 0.24, "gap_is_direct": false, "least_direct_gap_eV": 0.54, "density_g_per_cm3": 4.46, "volume_Å3_per_atom": 10.54, "magnetic_order": "ferromagnetic", "kind_of_order_is_decided_in_this_method": true, "net_moment_μB_per_formula_unit": 5.0, "dimensions_of_bonding": 3, "is_polar": true, "nearest_neighbours_Å": {"V–O": 1.84, "V–F": 2.04}, "neighbours": {"V1": "4 O (1 at 1.90, 2 at 1.94 and 1 at 1.97 Å) and 2 F at 2.08 Å [VO₄F₂ octahedron, angles 83 to 102°]", "V2": "4 O (2 at 1.95 and 2 at 2.00 Å) and 2 F at 2.04 and 2.06 Å [VO₄F₂ octahedron, angles 80 to 102°]", "V3": "4 O (1 at 1.84, 1 at 1.86 and 2 at 1.89 Å) and 2 F at 2.10 Å [VO₄F₂ octahedron, uneven bonds, angles 81 to 106°]", "O1, O2 and O3": "3 V at 1.84 to 2.00 Å", "O4": "3 V (1 at 1.86 and 2 at 1.94 Å)", "F1 and F2": "3 V at 2.04 to 2.10 Å"}, "shortest_distances_of_other_pairs_Å": {"V–V": 3.02}, "lowest_mixture_of_other_formulas": [{"formula": "V2O3F", "space_group": "Imma", "share_of_atoms": 0.667, "formation_energy_eV_per_atom": -2.67, "structure_is_from": "the Materials Project"}, {"formula": "VOF", "space_group": "Pmn2_1", "share_of_atoms": 0.333, "formation_energy_eV_per_atom": -2.847, "structure_is_from": "our own calculations"}], "energy_above_that_mixture_meV_per_atom": 16}, "structure": {"cell": {"a": 3.017, "b": 4.606, "c": 13.656}, "sites": [["V", "2a", 0, 0.1911, 0], ["V", "2a", 0, 0.2548, 0.3271], ["V", "2a", 0, 0.3034, 0.6513], ["O", "2a", 0, 0.5235, 0.0913], ["O", "2a", 0, 0.5521, 0.7566], ["O", "2a", 0, 0.9292, 0.8926], ["O", "2a", 0, 0.9911, 0.5653], ["F", "2a", 0, 0.5828, 0.4273], ["F", "2a", 0, 0.9253, 0.2254]], "relaxed_in": "r²SCAN+U (U = 1 eV on V)", "before_relaxation": {"source": "a calculated one from the Materials Project", "space_group": "Pmn2_1", "cell": {"a": 3.083, "b": 4.67, "c": 13.951}, "sites": [["V", "2a", 0, 0.1938, 0], ["V", "2a", 0, 0.2512, 0.3273], ["V", "2a", 0, 0.3036, 0.6523], ["O", "2a", 0, 0.5211, 0.0934], ["O", "2a", 0, 0.5541, 0.7565], ["O", "2a", 0, 0.9336, 0.8919], ["O", "2a", 0, 0.9953, 0.5655], ["F", "2a", 0, 0.5784, 0.4297], ["F", "2a", 0, 0.9217, 0.2239]]}}, "notes_on_the_results": {"notes": ["Through its 4 O and 2 F, each V shares edges with 2 V, and corners with 8 V (V–O/F–V 127 to 134°).", "Another structure of this formula, one from the Materials Project in space group Pmn2_1 too but with its atoms arranged differently, lies 15 meV per atom below the crystal. That structure has a formation energy of −2.728 eV per atom and 10.5 Å³ per atom, and is listed with 18 atoms in its primitive cell. On its own mesh of k-points, that structure's gap is 0.2 eV in r²SCAN+U (a full calculation may find another magnetic order, and a gap that differs by about 1 eV).", "Occupations of the d shells' natural orbitals, out of 1 for each spin, with U = 1 eV on V: V1, majority 0.98, 0.90, 0.27, 0.25, 0.21 and minority 0.22, 0.18, 0.10, 0.08, 0.06; V2, majority 0.94, 0.93, 0.32, 0.18, 0.15 and minority 0.24, 0.16, 0.09, 0.08, 0.07; V3, majority 0.98, 0.43, 0.36, 0.26, 0.25 and minority 0.28, 0.22, 0.15 × 2, 0.08.", "The electrons with a U may settle in several states, and this is the lowest that a search found in this cell.", "The band gap is indirect, from the zone-boundary point k = (0.5, 0, 0.5) to a point near k = (0.21, 0.49, 0). Both edges of the gap belong to the majority spin. The least direct gap within one spin lies at a point near k = (0.23, 0.48, 0). Here k is in the reciprocal axes of the conventional cell."]}, "run_times": {"relaxation_and_ground_state": ["r²SCAN+U single point, 33 runs (spin-polarised): from 14 s (18 atoms, 112 k-points, light settings) to 2.0 min (72 atoms, 54 k-points, light settings) on 16 vCPUs, summing to 17 min.", "r²SCAN+U single point, 17 runs: from 17 s (18 atoms, 112 k-points, light settings) to 3.1 min (18 atoms, 192 k-points, spin-polarised) on 4 vCPUs, summing to 14 min.", "r²SCAN+U search for the lowest filling of the orbitals, 2 runs (18 atoms, 18 k-points, spin-polarised, light settings): 25 s to 4.8 min each on 4 vCPUs.", "r²SCAN+U relaxation, 5 runs (spin-polarised): from 2.0 min (18 atoms, 112 k-points, 12 steps) to 5.0 min (36 atoms, 60 k-points, 8 steps) on 4 vCPUs, summing to 17 min.", "r²SCAN+U relaxation (36 atoms, 56 k-points, spin-polarised, 8 steps): 7 s on one H100 GPU.", "r²SCAN+U relaxation (36 atoms, 96 k-points, spin-polarised, 2 steps): 3.2 min on 16 vCPUs (AMD EPYC).", "r²SCAN+U single point with band energies, 2 runs (18 atoms, 192 k-points, spin-polarised): 24 s (bands at 32 k-points) and 39 s (bands at 152 k-points) on 16 vCPUs (AMD EPYC).", "r²SCAN+U single point with band energies (18 atoms, 192 k-points, bands at 37 k-points, spin-polarised): 2.0 min on 4 vCPUs (Intel Xeon).", "Together these used 8.2 vCPU-hours and 7 s of an H100."]}}